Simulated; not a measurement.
{"formula": "BaErCuSe3", "space_group": "Cmcm", "property": "band gap", "method": {"name": "HSE06, without phonons or spin–orbit coupling", "program": "our DFT code", "known_error": "In our tests on 80 compounds of Cu or Ag, HSE06 missed the measured gap by 0.35 eV on average, and was usually too narrow."}, "notes": ["Real 4f levels can lie within the gap, and absorb light below it.", "Coordinates of k are in the reciprocal axes of the conventional cell.", "The remaining notes are on the crystal's structure and ground state.", "Er is calculated as trivalent, with its 4f electrons held in the core, so their moment and levels are left out. Its PAW file is pslibrary's, regenerated with an added f projector that was set by agreement with VASP."], "structure": {"cell": {"a": 4.121, "b": 13.897, "c": 10.49}, "sites": [["Ba", "4c", 0, 0.2536, 0.25], ["Er", "4a", 0, 0, 0], ["Cu", "4c", 0, 0.5329, 0.25], ["Se", "4c", 0, 0.9325, 0.25], ["Se", "8f", 0, 0.366, 0.5594]], "relaxed_in": "r²SCAN+rVV10", "starting_structure": "a calculated one from the Open Quantum Materials Database"}, "values": {"band_gap_eV": 1.74, "gap_type": "indirect", "valence_top_at": "Γ", "conduction_bottom_at": "zone-boundary point k = (0, 1, 0)", "least_direct_gap_eV": 2.05, "least_direct_gap_at": "zone-boundary point k = (0, 1, 0)"}, "ground_state": {"method": "r²SCAN+rVV10", "program": "our DFT code", "energy_above_hull_meV_per_atom": 0, "band_gap_eV": 1.17, "magnetic_order_without_4f_moments": "none"}, "run_times": {"this_property": ["Our DFT code, HSE06 single point with band energies (12 atoms, 81 k-points, bands at 3 k-points): 4.8 min on 16 vCPUs (AMD EPYC)."]}}